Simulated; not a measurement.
{"step": "Si–H → H in one of that atom's back bonds, in a cell of charge −1", "site": "a dangling bond on Si, backed by two Si and one O", "place": "0.7 Å into the Si from interface 1, the upper (001) face of Si under HfSiO₄", "stack": "HfSiO₄ on Si(001)", "series": ["H that leaves one passivated site, to end in a back bond (at H108, a dangling bond on Si, backed by two Si and one O) in a stack of HfSiO₄ on Si(001), by the charge", "the step X–H → H in one of that atom's back bonds, in a cell of charge −1 (X is the site's own atom), at the dangling bonds in a stack of HfSiO₄ on Si(001)"], "model": "The clean cell has 234 atoms and is 10.9 × 10.9 Å in the plane. It repeats 17 Å of Si and 16 Å of amorphous HfSiO₄, with no vacuum. The cell is a periodic stack of 17 Å of Si(001), at its own r²SCAN lattice in the plane, and 16 Å of amorphous HfSiO₄, of about 5.5 g/cm³. The channel's two faces have 24 Si–O and 4 Si–H bonds, and 2 Si–Si between their own atoms. The film has just enough oxygen to close every shell. The learned potentials NEP89 and PET-MAD melted the film and cooled it over about 160 ps, with restraints that kept the faces' chosen bonds, the layers and a small dipole, and kept it from crystallising. It was chosen from several such quenches for a clean gap and a weak field in the channel, in r²SCAN. r²SCAN made and undid 24 defects in it, to let it settle, and relaxed its atoms and its period. A real interface has many local structures, and this is only one model.", "method": "Plane-wave PAW DFT in our DFT code, with waves that fade out about a cutoff of 510 eV and end at 561, the one k-point (¼, ¼, ¼) and 0.01 eV of Gaussian smearing. A model of springs sketched routes for this step, with its possible partners and the sides from which they meet. A learned potential followed those, and proposed 2 routes. The meta-GGA r²SCAN took a single point at each one's top, and relaxed the ends of each, with all atoms free in a fixed lattice. It ran a climbing-image nudged elastic band of five inner images on 2 of them, and the one with about the lowest top is given, with a preference for the named bonds and for low ends. The values in the screened hybrid HSE06 and the double range-separated hybrid HISS are single points on r²SCAN's structures. A charge's periodic images are removed by this study's own solution of Komsa and Pasquarello's model for layered dielectrics. A band edge is the bulk's in the same functional, lined up by the potential in its layer. Every functional's start, top and end were solved with a search for lower electronic states. This is one step at one site of one model, and another mechanism can be lower. The energies have no vibrations, tunnelling or temperature.", "known_errors": "Against 10 measured activation energies of H₂'s reaction with dangling bonds and of the H's loss, with zero-point terms, HSE06 was 0.35 eV off on average (16% of their size). That missed our marks, but beat predicting no change between like cases. The others' mean misses were: HISS 0.36 eV (17%), r²SCAN 0.39 eV (18%). At the Si and Ge of a channel, its barriers counted from H₂ in the gas were on average 0.33 eV too low (21%), and its energies to free an H atom 0.48 eV too high (18%). Some of the measured barriers count from H₂ dissolved in the oxide, which could move that first error by 0.1 eV (6%) either way. Those are all in Si, SiGe, SiC or SiO₂, and no other material's, passivant's or step's energy was checked. In 162 cases drawn at random, a wider search from another seed found a top over 0.1 eV lower in r²SCAN for 11, by up to 1.05 eV (65% of its barrier). In 124 cases, VASP's r²SCAN barrier on the same structures differed by 0.01 eV on average (0.9%).", "notes": ["In r²SCAN the end lies under 0.03 eV below the top, and so is hardly a minimum.", "The hybrids' values are single points on r²SCAN's path.", "In HSE06, HISS and r²SCAN throughout the step a carrier stays in the stack's own bands, or on atoms further from the site, so the reacting atoms have another charge than the cell's, and the energies have no correction."], "conventions": "The reaction energy is the end's less the start's. Each is this route's own local minimum, with the reactants or the products side by side, and their lowest form can lie well under it. Atoms keep their numbers in the clean stack, but for added ones and the site's own H, which follow those, and z runs across the layers. Each near atom is given in one periodic image, so a bond may cross the cell's edge. An IAO charge is an atom's charge in our DFT code's intrinsic atomic orbitals. This thin cell's gap is wider than the bulk's, so it can hold a carrier on atoms that it would leave in a thick layer.", "bonds_in_r²SCAN": {"broken": ["Si94–Si97"], "formed": ["Si94–H235"]}, "barrier_eV": {"HSE06": 2.02, "HISS": 2.22, "r²SCAN": 1.93}, "reverse_barrier_eV": {"HSE06": 0.03, "HISS": 0.07, "r²SCAN": 0.02}, "reaction_energy_eV": {"HSE06": 1.99, "HISS": 2.15, "r²SCAN": 1.91}, "agreement_of_the_functionals": {"spread_of_the_barrier": "0.29 eV, or 14% of HSE06's barrier", "all_give_the_reaction_energy_one_sign": true}, "paths": {"r²SCAN": {"distance_along_it_angstrom": [0.0, 0.38, 0.76, 1.13, 1.49, 1.88, 2.28], "uncorrected_energy_eV": [0.0, 0.06, 0.31, 0.89, 1.66, 1.93, 1.91], "lengths_angstrom": {"Si94–Si97": [2.32, 2.3, 2.29, 2.36, 2.58, 2.86, 3.08], "Si94–H235": [3.14, 2.99, 2.67, 2.31, 2.04, 1.78, 1.65]}}}, "hydrogen's_vibrations_in_r²SCAN": {"moving_atoms_with_all_others_held": ["H235"], "harmonic_modes_per_cm": {"start": [645, 780, 2168], "top": [465, 716, 1832], "end": [620, 800, 1717]}, "note": "The top's unstable mode needs atoms that are held here, so it isn't among these, and the top's zero-point term keeps a mode too many.", "zero_point_energy_to_add_eV": {"barrier": {"H": -0.036, "D": -0.025}, "reverse_barrier": {"H": -0.008, "D": -0.005}, "reaction_energy": {"H": -0.028, "D": -0.02}}}, "rates": {"about": "Estimates as (kT/h) exp(−barrier/kT), with any zero-point term above, and with no entropy or tunnelling. They are for atoms that already lie as at that end, so the supply of a reactant isn't in them. A barrier under 0.15 eV has none, nor has a path with no top between its ends, or an end that is held or that lies over a dip. The isotope ratio is from the harmonic partition functions of the modes above. An error of 0.1 eV is a factor of 18 at 125 °C, and of 6 at 400 °C.", "forward at 125 °C": {"log10_per_second": {"HSE06": -12.2, "HISS": -14.7, "r²SCAN": -11.1}, "spread_in_decades": 3.6, "rate_over_that_with_D_for_every_moving_H": 1.3}, "forward at 400 °C": {"log10_per_second": {"HSE06": -1.7, "HISS": -3.2, "r²SCAN": -1.0}, "spread_in_decades": 2.2, "rate_over_that_with_D_for_every_moving_H": 1.1}}, "electrons_in_HSE06": {"gap of Si, eV": 1.13, "start": {"iao_charges": {"H235": -0.12, "Si97": 0.62, "Si94": -0.16}, "hirshfeld_spins": {"Si73": 0.02, "Si76": 0.02, "Si78": 0.02, "Si79": 0.02}}, "top": {"iao_charges": {"H235": -0.06, "Si97": 0.37, "Si94": -0.01}, "hirshfeld_spins": {"Si78": 0.02, "Si79": 0.02, "Si81": 0.02, "Si88": 0.02}}, "end": {"iao_charges": {"H235": -0.1, "Si97": 0.36, "Si94": 0.04}, "hirshfeld_spins": {"Si97": 0.03, "Si94": 0.03, "Si81": 0.03, "Si78": 0.02}}}, "ends_in_r²SCAN": {"start": [{"atom": "H235", "bonds_angstrom": {"Si97": 1.484}}, {"atom": "Si97", "bonds_angstrom": {"H235": 1.484, "O107": 1.685, "Si94": 2.317, "Si91": 2.322}, "bond_angles_degrees": [107.5, 108.2, 108.8, 109.2, 109.4, 113.7]}, {"atom": "Si94", "bonds_angstrom": {"Si97": 2.317, "Si81": 2.318, "Si102": 2.335, "Si86": 2.349}, "bond_angles_degrees": [104.1, 104.6, 106.2, 108.1, 116.3, 116.4]}], "end": [{"atom": "H235", "bonds_angstrom": {"Si97": 1.608, "Si94": 1.645}, "bond_angles_degrees": [141.9]}, {"atom": "Si97", "bonds_angstrom": {"H235": 1.608, "O107": 1.715, "Si91": 2.349}, "bond_angles_degrees": [99.1, 104.3, 107.2]}, {"atom": "Si94", "bonds_angstrom": {"H235": 1.645, "Si81": 2.316, "Si102": 2.33, "Si86": 2.337}, "bond_angles_degrees": [90.9, 94.3, 106.6, 118.2, 119.9, 124.8]}]}, "near_atoms_in_r²SCAN_angstrom": {"start": {"H235": [0.47, -0.95, 0.87], "Si97": [1.25, -0.2, -0.14], "Si94": [-0.19, 1.05, -1.46], "O113": [-1.32, 1.65, 1.35], "O107": [2.27, 0.88, 0.65], "Si102": [-1.15, 2.57, 0.04], "Si86": [-1.66, -0.43, -2.53], "O223": [1.05, 0.05, 3.09], "Si91": [2.53, -1.72, -1.34], "Hf214": [-0.69, 1.32, 3.2], "Si81": [1.15, 2.35, -2.83], "O106": [-0.15, 3.79, 0.51], "Si98": [3.39, 2.04, 0.13], "O170": [0.39, -2.73, 3.03], "Si138": [1.14, -1.45, 3.75], "Si80": [-0.28, -1.73, -3.94], "Si89": [2.43, 3.63, -1.34], "Si82": [3.82, -0.36, -2.75], "Si93": [-2.91, 3.67, -1.18], "O192": [2.64, -2.07, 3.58], "O111": [3.45, -3.1, 1.53], "Si100": [4.11, -2.77, 0.06], "Si77": [-3.02, 0.95, -3.89], "Si78": [-0.27, 3.71, -4.08]}, "top, those over 0.1 Å from the start": {"H235": [0.0, 0.0, 0.0], "Si97": [1.42, -0.51, 0.35], "O107": [2.29, 0.9, 0.76]}, "end, those over 0.1 Å from the start": {"H235": [0.14, 0.08, -0.29], "Si97": [1.43, -0.58, 0.41], "Si94": [-0.29, 1.11, -1.5], "O107": [2.3, 0.86, 0.76]}}, "other_routes_in_r²SCAN": ["Its top lies 0.09 eV over the given one's."], "run_times": ["r²SCAN relaxation in our DFT code (234 atoms): 97 s on 16 vCPUs (AMD EPYC).", "r²SCAN single point with a search for lower states in our DFT code, 4 runs (234 atoms): 191 to 861 s each on 16 vCPUs (AMD EPYC, Intel Xeon, Intel Xeon Platinum 8488C).", "sketches of the reaction's routes from a model of springs: 5 s on 2 vCPUs (AMD EPYC).", "searches for saddles and their ends with a learned potential, and not DFT (234 atoms): 9 s on one shared H100.", "r²SCAN single point in our DFT code, 2 runs (234 atoms): 174 to 191 s each on 16 vCPUs (Intel Xeon, Intel Xeon 6975P-C).", "r²SCAN relaxation of a reaction's end in our DFT code, 4 runs (234 atoms): 222 to 379 s each on 16 vCPUs (AMD EPYC, AMD EPYC 9755, Intel Xeon).", "r²SCAN elastic band in our DFT code, 2 runs (234 atoms): 1,069 to 2,575 s each on 32 vCPUs (AMD EPYC, Intel Xeon).", "HSE06 single point with a search for lower states in our DFT code (234 atoms): 1,305 s on 32 vCPUs (AMD EPYC).", "HSE06 single point with a search for lower states in our DFT code, 3 runs (234 atoms): 47 to 62 s each on one H100.", "HISS single point with a search for lower states in our DFT code, 4 runs (234 atoms): 65 to 79 s each on one H100.", "r²SCAN displacements of hydrogen in our DFT code, 3 runs (234 atoms): 374 to 390 s each on 16 vCPUs (AMD EPYC)."]}